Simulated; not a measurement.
{"formula": "SnTa2O6", "space_group": "C2/c", "property": "quasiparticle band gap", "method": {"name": "G₀W₀ from r²SCAN, without phonons or spin–orbit coupling, but for the values that name the coupling", "program": "dft", "known_error": "In our tests on 47 oxides of early transition metals, G₀W₀ from r²SCAN was nearly always too wide: by 0.3 eV on average against ten band gaps, and by 1.2 against 37 edges of absorption. With Ti, V or Cr that is probably partly because our basis is incomplete."}, "notes": ["For the gap with spin–orbit coupling, each band edge is moved as the coupling moves it in r²SCAN.", "Excitons absorb light below this gap: by some tens of meV in a covalent semiconductor, by up to several tenths of an eV in an oxide, and by 1 to 4 eV where molecular ions or separate groups, such as NO₂⁻ or VO₄³⁻, hold them.", "The DFT code gives the quasiparticle levels, and our own scripts extrapolate them in plane waves and k-points and interpolate them onto a denser mesh of k-points.", "Coordinates of k are in the reciprocal axes of the conventional cell."], "caution": "Some of these results are doubtful; see the notes after them.", "values": {"band_gap_eV": 3.76, "gap_type": "indirect, but nearly direct", "valence_top_at": "zone-boundary point k = (1, 0, 0)", "conduction_bottom_at": "Γ", "least_direct_gap_eV": 3.79, "least_direct_gap_at": "zone-boundary point k = (1, 0, 0)", "numerical_error_eV": 0.06, "quasiparticle_weight_at_valence_top": 0.79, "quasiparticle_weight_at_conduction_bottom": 0.8, "gap_between_the_same_states_in_r²SCAN_eV": 2.46, "gap_between_the_same_states_with_bare_exchange_eV": 9.9, "band_gap_with_spin_orbit_eV": 3.71, "conduction_bottom_with_spin_orbit_at": "near k = (0.89, 0.22, −0.08)", "least_direct_gap_with_spin_orbit_eV": 3.73}, "structure": {"cell": {"a": 17.264, "b": 4.87, "c": 5.556, "beta": 91.38}, "sites": [["Sn", "4e", 0, 0.2289, 0.25], ["Ta", "8f", 0.1699, 0.2434, 0.6635], ["O", "8f", 0.073, 0.08, 0.5945], ["O", "8f", 0.1442, 0.4594, 0.928], ["O", "8f", 0.2188, 0.062, 0.3515]], "relaxed_in": "r²SCAN", "starting_structure": "a calculated one from the Materials Project"}, "ground_state": {"method": "r²SCAN", "program": "dft", "energy_above_hull_meV_per_atom": 0, "band_gap_eV": 2.45, "band_gap_with_spin_orbit_eV": 2.4, "magnetic_order": "none"}, "notes_on_the_results": {"notes": ["Other k-points, in another valley or along a flat band, lie so near an edge in energy that whether the gap is direct is too close to tell. Taken at face value, the valence band is 0.04 eV lower at a point near k = (1, 0.2, 0) than at the zone-boundary point k = (1, 0, 0), and the conduction band is about as high at a point near k = (1, 0.26, −0.17) as at Γ.", "In r²SCAN the conduction-band bottom is at a point near k = (0.89, 0.22, −0.08), where G₀W₀'s band is too near its own bottom to tell which is lower.", "On 25 k-points, with the screening and the empty bands cut off at 100 eV, G₀W₀'s gap is an unconverged 3.71 eV. Extrapolating the mesh, from 15 and 25 points, changes that by −0.01 eV. Extrapolating the basis, by runs with harder PAW files and cutoffs of up to 260 eV on a coarser mesh, and by a remainder that is fitted to higher cutoffs in small cells, changes it by +0.05 eV. An edge lies between the mesh's points, where the correction is interpolated. The numerical error is about ±0.06 eV, mostly from the basis.", "The remaining notes are on the crystal's structure and ground state.", "The crystal's relaxation began in space group Cc with 18 atoms in the primitive cell, and ended within 0.03 Å of the higher symmetry of space group C2/c."]}, "run_times": {"this_property": ["G₀W₀@r²SCAN quasiparticle energies with their ground state, 3 runs (18 atoms): from 36 s (2×2×2 k-mesh, 606 bands, 100 eV screening cutoff) to 79 s (2×2×2 k-mesh, 683 bands, 105 eV screening cutoff) on 4 vCPUs (Intel Xeon), summing to 2.7 min.", "G₀W₀@r²SCAN quasiparticle energies with their ground state, 2 runs (18 atoms): 22 s (25 k-points, 606 bands, 100 eV screening cutoff) and 36 s (2×2×2 k-mesh, 1,236 bands, 165 eV screening cutoff) on 16 vCPUs (AMD EPYC).", "G₀W₀@r²SCAN quasiparticle energies with their ground state (18 atoms, 2×2×2 k-mesh, 2,335 bands, 260 eV screening cutoff): 2.4 min on 60 vCPUs (Intel Xeon).", "r²SCAN single point with band energies, 2 runs (18 atoms, 36 k-points): 10 s (bands at 3 k-points) and 22 s (bands at 11 k-points) on 4 vCPUs (Intel Xeon).", "r²SCAN+SOC single point with band energies (18 atoms, 36 k-points, with a search for the band edges over many further k-points): 33 s on 16 vCPUs (AMD EPYC).", "Together these used 3.0 vCPU-hours."]}}